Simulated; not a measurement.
{"film": "amorphous InGaZnO₄", "defect": "one H in an oxygen vacancy", "method": "Plane-wave PAW DFT in VASP 6.6.1, with the potentials In_d, Ga_d_GW, Zn, O and H, at 450 eV, in a periodic amorphous cell of about 72 metal atoms, made self-consistent at the one k-point (¼, ¼, ¼). Each run begins with a rough one in PBEsol, which in a charged cell gives a BRMIX warning, as it starts from neutral atoms. Every run is a single point at a structure that r²SCAN relaxed in our DFT code, in a cell that a learned potential had quenched. A defect's structure is a minimum from a search about one site. It needn't be the lowest there, nor its charge the stable one. The cell has one defect for about 100 O, and a uniform background cancels any charge. Its O are matched to the perfect film's by the least movement, which also names any vacant site, and a distance from the defect is from the nearest of that site and its H. r²SCAN and LAK are meta-GGAs, and HSE06 is a screened hybrid. A quadrupole coupling, as NMR sees it, is C_Q = eQV_zz/h, where V_zz is the largest principal value in size of the electric field gradient at the nucleus, with the atoms at rest and no spin. η is that tensor's asymmetry, from 0 to 1, and near 1 the sign of C_Q means little. Q is 2.85783 for ²H, −25.58 for ¹⁷O, 772 for ¹¹⁵In, 107 for ⁷¹Ga and 122 for ⁶⁷Zn, in mb (Pyykkö, Mol. Phys. 116, 1328, 2018), the last good to 8%. The cores are frozen, so their polarisation is left out. The atoms described are any H, any hydroxyl's O, the nearest metal to any H on metal and, where electrons are trapped, the nearby metal or pair of metals whose spheres gain most s electrons in r²SCAN. Beside an H, those must also match the metals that hold the electrons in our DFT code. If that leaves no O or no metal, the most changed one is added, which is that within 4 Å whose 1s level the defect moves most, up or down. In, Ga and Zn count as bonded to O within 2.65, 2.35 and 2.5 Å, and to H within 2.45, 2.2 and 2.25, and H to O within 1.3.", "film's_making": "The film is modelled by 8 cubic, periodic and stoichiometric cells of 168 atoms, with no surface and no hydrogen of their own. A learned potential cooled each from a melt, at 10 K/ps from 1,900 to 700 K, at no pressure. r²SCAN relaxed the cells to zero pressure, though a cube keeps a shear stress of about 1 GPa, and aged them: it put a vacancy (neutral, and +2) or a proton at each O, or a hydride beside each metal atom, relaxed, undid that and relaxed again, and kept any form that was over 0.04 eV lower with no O–O or metal–metal bond. A wider search can still find lower ones. A sputtered or ALD film isn't made so, and its structure may differ.", "known_errors": "Against PySCF's r²SCAN with all electrons in 11 small molecules, the gradients at In, Ga and Zn were on average 10 to 12% too small with the usual potentials, and 2 to 4% with semicore ones, which free the next s and p shells. With either they were about 4% too small at O, and 3% too large at H. In four cells of amorphous InGaZnO₄, semicore potentials raised In's by 10%, Ga's by 9% and Zn's by 4%. No value here is corrected for that. In five defects' cells with the usual potentials, a cutoff of 600 eV or four k-points moved an element's in r²SCAN by under 1% on average. No larger cell was tried, and no second code has repeated a film.", "lab_check": "Against seven measured couplings of Zn, Ga and O in crystalline oxides and hydroxides, r²SCAN's median miss was 20%, which misses our bar of 15%, LAK's 20% and HSE06's 18%. r²SCAN's were 20 to 26% too small at three Ga, 43% at the one Zn, and up to 17% too large at three O. With semicore potentials, which we tried afterwards, its median miss was 18%. We found none at In or H, or in a film.", "series": "Quadrupole couplings: single H atoms in oxygen vacancies in amorphous InGaZnO₄", "cell": {"name": "cell 6, site 73, from a later search", "atoms_with_no_defect": "In24 Ga24 Zn24 O96", "side_Å": 12.75, "film's_density_g/cm³": 5.84}, "charge": "−1", "hydrogen_is": "H on metal", "metals_about_the_vacant_site_in_the_perfect_film": "In3Ga", "atoms_within_4_Å_of_the_defect_or_described_below,_by_their_numbers_in_this_cell,_xyz_in_Å": "the vacant site: -0.68 -1.52 1.63; H 167: 0.00 0.00 0.00; In 0: -0.57 1.07 1.31; In 12: 0.81 -2.71 1.69; In 9: -1.12 -2.00 -0.20; Ga 32: -2.57 -1.66 2.63; O 163: -2.24 0.11 2.21; Zn 49: 1.11 2.11 -0.97; O 138: -2.14 -0.61 -1.36; O 157: -3.15 -2.13 0.90; O 159: -0.68 2.67 -0.14; O 106: 2.61 0.92 -0.56; O 93: 1.36 1.62 1.95; O 154: 2.15 -0.97 2.24; In 5: -0.79 0.07 -2.90; O 133: -1.97 -2.39 4.23; O 116: 1.05 -2.87 3.83; Ga 24: 2.91 0.34 1.16; O 84: 0.70 1.48 -2.73; O 152: 0.65 -3.12 -0.85; O 149: -0.06 -4.77 1.84; Zn 66: -2.44 2.46 -0.96; O 144: -1.99 -4.03 -0.60; Ga 41: -0.45 -3.24 4.84; O 110: 0.27 0.35 4.64; O 113: 2.43 -1.54 -2.38; Zn 65: -3.94 -0.47 0.10; In 2: 1.83 -0.97 4.41; O 98: -0.58 -2.08 -3.16; Ga 27: 1.07 -2.74 -2.61; Ga 30: -3.54 -3.91 0.38; O 139: -1.53 2.77 2.38; O 128: 2.75 -3.41 1.02; O 130: -2.34 1.63 -2.78", "about_this_form": ["A wider search in r²SCAN has since found a lower form at this site and charge.", "In r²SCAN this form's highest filled level lies over the conduction edge or within 0.3 eV of it, so in a larger cell the band may take its electrons.", "Its H is bonded as at charge +1, and metals nearby trap the two further electrons. Except in Ga-rich films with no In, such forms nearly always lie over their site's form at +1 in HSE06, even with the Fermi level at the conduction edge."], "nuclei": [{"nucleus": "²H of atom 167", "is": "an H on metal", "neighbours_(and_how_many_O_each_metal_has)": "In at 1.79 Å (4 O), In at 2.30 Å (4 O); nearest O at 2.61 and 2.76 Å", "C_Q_MHz": {"r²SCAN": 0.05, "LAK": 0.052, "HSE06": 0.051}, "η": {"r²SCAN": 0.21, "LAK": 0.22, "HSE06": 0.22}}, {"nucleus": "¹⁷O of atom 84", "is": "the most changed O within 4 Å", "neighbours_(and_how_many_O_each_metal_has)": "Zn at 1.91 Å (4 O), Ga at 1.93 Å (5 O), In at 2.06 Å (5 O)", "from_the_defect_Å": 3.18, "in_the_perfect_film": "Ga at 1.89 Å (5 O), Zn at 1.90 Å (4 O), In at 2.07 Å (5 O)", "moved_from_there_Å": 0.26, "in_the_perfect_film_in_r²SCAN": {"C_Q_MHz": 4.94, "η": 0.55}, "C_Q_MHz": {"r²SCAN": 6.01, "LAK": 5.61, "HSE06": 6.24}, "η": {"r²SCAN": 0.73, "LAK": 0.76, "HSE06": 0.73}}, {"nucleus": "¹¹⁵In of atom 0", "is": "the nearest metal to an H on metal", "neighbours": "O at 2.11, 2.13, 2.17 and 2.23 Å; H at 1.79 Å; nearest metal Zn at 3.02 Å", "from_the_defect_Å": 1.79, "in_the_perfect_film": "O at 2.12, 2.13, 2.16, 2.21, 2.33 and 2.52 Å; nearest metal Zn at 3.05 Å", "moved_from_there_Å": 0.34, "in_the_perfect_film_in_r²SCAN": {"C_Q_MHz": -182, "η": 0.52}, "C_Q_MHz": {"r²SCAN": 243, "LAK": 242, "HSE06": 255}, "η": {"r²SCAN": 0.78, "LAK": 0.78, "HSE06": 0.78}}, {"nucleus": "¹¹⁵In of atom 12", "is": "a metal with a share of the trapped electrons", "neighbours": "O at 2.16, 2.17, 2.24, 2.26 and 2.57 Å; nearest metal In at 2.80 Å", "from_the_defect_Å": 1.91, "in_the_perfect_film": "O at 2.13, 2.13, 2.14, 2.19, 2.20 and 2.21 Å; nearest metal In at 3.14 Å", "moved_from_there_Å": 0.26, "s_electrons_gained_in_r²SCAN": 0.14, "in_the_perfect_film_in_r²SCAN": {"C_Q_MHz": 89, "η": 0.66}, "C_Q_MHz": {"r²SCAN": -219, "LAK": -235, "HSE06": -234}, "η": {"r²SCAN": 0.32, "LAK": 0.29, "HSE06": 0.33}}, {"nucleus": "¹¹⁵In of atom 9", "is": "a metal with a share of the trapped electrons", "neighbours": "O at 2.07, 2.20, 2.24 and 2.31 Å; H at 2.30 Å; nearest metal In at 2.80 Å", "from_the_defect_Å": 1.95, "in_the_perfect_film": "O at 2.05, 2.12, 2.19, 2.24, 2.26 and 2.28 Å; nearest metal Ga at 3.07 Å", "moved_from_there_Å": 0.3, "s_electrons_gained_in_r²SCAN": 0.09, "in_the_perfect_film_in_r²SCAN": {"C_Q_MHz": 202, "η": 0.73}, "C_Q_MHz": {"r²SCAN": -283, "LAK": -291, "HSE06": -301}, "η": {"r²SCAN": 0.22, "LAK": 0.24, "HSE06": 0.25}}], "other_atoms_within_4_Å": {"columns": "the atom (and its neighbours), its distance from the defect in Å, C_Q in MHz in the perfect film in r²SCAN, the same here in r²SCAN, LAK and HSE06, and η here in r²SCAN", "rows": ["Ga 32 (4 O, was 5 O) 2.15 22.2 20.6 20.7 21.6 0.68", "O 163 (InGaZn, was InGaZn2) 2.33 -1.06 4.40 4.07 4.60 0.41", "Zn 49 (4 O) 2.58 25.5 30.7 31.1 30.7 0.30", "O 138 (In2Zn2, was In3) 2.61 4.42 5.30 4.88 5.58 0.39", "O 157 (InGa2Zn) 2.65 -2.27 3.55 3.47 3.62 0.20", "O 159 (InGaZn2) 2.76 1.46 1.50 1.43 1.50 0.28", "O 106 (InGaZn) 2.83 -5.41 -5.60 -5.35 -5.85 0.98", "O 93 (In2GaZn) 2.88 4.27 3.31 3.15 3.43 0.84", "O 154 (In2GaZn) 2.94 3.76 3.63 3.48 3.78 0.84", "In 5 (5 O) 3.01 294 -180 -178 -192 0.70", "O 133 (InGa2) 3.04 5.42 5.88 5.38 6.15 0.75", "O 116 (In2GaZn) 3.11 1.40 -1.02 1.02 -1.04 1.00", "Ga 24 (5 O) 3.16 -23.1 -21.5 -21.9 -22.5 0.47", "O 152 (In3Ga) 3.23 -2.51 3.63 3.48 3.67 0.54", "O 149 (In3) 3.32 4.27 4.68 4.25 4.94 0.71", "Zn 66 (4 O, was 5 O) 3.60 -18.5 30.4 31.0 30.6 0.55", "O 144 (In3Ga) 3.61 -2.02 -2.53 -2.40 -2.62 0.45", "Ga 41 (4 O) 3.65 12.6 11.6 11.5 11.9 0.35", "O 110 (In2Zn) 3.66 3.94 3.77 3.46 3.94 0.86", "O 113 (GaZn2) 3.73 -3.24 2.84 2.69 2.92 0.82", "Zn 65 (5 O) 3.75 13.1 -16.5 -17.0 -17.2 0.51", "In 2 (5 O, was 6 O) 3.79 157 136 134 143 0.44", "O 98 (InGaZn, was In3GaZn) 3.83 1.03 3.06 2.87 3.19 0.29", "Ga 27 (4 O, was 5 O) 3.93 21.8 19.6 19.5 20.1 0.09", "Ga 30 (4 O) 3.94 -13.6 -15.8 -15.7 -16.5 0.80", "O 139 (InGa2Zn, was InGa2Zn2) 3.96 1.46 2.44 2.25 2.59 0.49", "O 128 (InGaZn2) 3.96 2.39 -2.65 -2.48 -2.80 0.91", "O 130 (InGaZn2) 3.98 -2.88 2.22 2.10 2.33 0.60"]}, "run_times": ["r²SCAN ground state, with core levels and field gradients, in VASP, 2 runs (168 atoms): 497 to 635 s each on 16 vCPUs (Intel Xeon).", "LAK ground state, with core levels and field gradients, in VASP (168 atoms): 922 s on 16 vCPUs (AMD EPYC).", "HSE06 ground state, with core levels and field gradients, in VASP (168 atoms): 2,522 s on 16 vCPUs (Intel Xeon)."]}